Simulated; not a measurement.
{"formula": "BiCu7O12", "space_group": "Im-3", "property": "band gap and magnetic moments under pressure", "method": {"name": "r²SCAN, from cells of slightly less and more volume with the shape and atoms relaxed, at 0 K", "program": "dft", "known_error": "In our tests of r²SCAN on nine mostly stiff crystals without moments, the gap's dE/d ln V was on average 1.0 eV from the measured one and its dE/dP 7 meV per GPa, though a soft crystal's error per GPa can be many times that, and those tests say nothing of a magnet's slopes."}, "notes": ["The slopes leave out spin–orbit coupling, which can change them.", "The remaining notes are on the crystal's structure and ground state.", "r²SCAN binds monovalent Cu in oxides too weakly against divalent Cu and the metal, by about 0.1 eV for each Cu atom in our test against measurement. So it makes Cu₂O unstable against CuO and Cu, though the real one is stable.", "r²SCAN can choose the wrong magnetic order, or give one to a crystal that really has none."], "caution": "Some of these results are doubtful; see the notes after them.", "values": {"gap_slope_with_pressure_meV_per_GPa": 2.0, "gap_slope_with_log_volume_eV": -0.41, "least_direct_gap_slope_with_log_volume_eV": -0.5, "log_moment_slope_with_log_volume": 0.21, "hydrostatic_bulk_modulus_GPa": 205}, "structure": {"cell": {"a": 7.272}, "sites": [["Bi", "2a", 0, 0, 0], ["Cu", "6b", 0, 0.5, 0.5], ["Cu", "8c", 0.25, 0.25, 0.25], ["O", "24g", 0, 0.1716, 0.3122]], "relaxed_in": "r²SCAN", "starting_structure": "a calculated one from the Alexandria database"}, "ground_state": {"method": "r²SCAN", "program": "dft", "energy_above_hull_meV_per_atom": 29, "band_gap_eV": 0.43, "band_gap_with_spin_orbit_eV": 0.42, "magnetic_order": "antiferromagnetic"}, "notes_on_the_results": {"notes": ["With 2% less and more volume (steps of 0.02 in ln V), and the shape and atoms relaxed, in the same magnetic order, the pressure changes by +4.29 and −3.90 GPa, which is a bulk modulus of 205 GPa.", "The r²SCAN gap changes by +8 meV when squeezed and by −9 meV when stretched, so dE/d ln V is −0.41 eV and dE/dP is 2.0 meV per GPa.", "The least direct gap changes by +10 meV when squeezed and by −10 meV when stretched, so its dE/d ln V is −0.50 eV and its dE/dP is 2.5 meV per GPa.", "The integral of the spin density's size, which is 0.22 μB per atom, changes by −0.43% when squeezed and by +0.42% when stretched, so d ln m/d ln V is 0.21.", "A slope of under 1 eV in the volume is within the method's error, so even its sign is unsure.", "The remaining notes are on the crystal's structure and ground state.", "The ground state's band edges weren't searched for again with spin–orbit coupling, so its gap with that may be too wide.", "Without a U, the gap in r²SCAN of a compound with moments on an open d shell can be several times too narrow."]}, "run_times": {"this_property": ["r²SCAN relaxation in a fixed cell, 3 runs (40 atoms, 5×5×5 k-mesh, spin-polarised): from 25 s (1 step) to 38 s (3 steps) on 16 vCPUs (AMD EPYC), summing to 1.7 min.", "r²SCAN single point with band energies, 3 runs (40 atoms, 5×5×5 k-mesh, bands at 22 k-points, spin-polarised): 25 to 32 s each on 16 vCPUs (AMD EPYC), summing to 87 s.", "Together these used 50 vCPU-minutes."]}}